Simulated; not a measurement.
{"formula": "PS2F", "space_group": "Pnna", "property": "relaxed structure and formation energy", "method": {"name": "r²SCAN+rVV10", "program": "dft", "known_error": "On crystals of molecules or chains in our tests, it missed measured formation enthalpies by 0.07 eV per atom and volumes by 3% on average. Its competing phases and elements may have used any of our builds. Put on one zero, their energies agreed within 0.13 meV per atom in nine of ten, but about one magnetic run in fifty ended in another state."}, "notes": ["A learned potential took the relaxation's first steps, and DFT finished it. No distortion of lower symmetry was looked for, except any that an order of spins or orbitals brings, so the crystal may be unstable against one.", "The hull is built from a list of measured and predicted phases of these elements, in the same method. Most of those were relaxed by a learned potential and then loosely by DFT, which in a few left the potential's cell as it was.", "Our list of phases has no other structure of this formula, so none was compared.", "The gap in r²SCAN+rVV10 is typically 20 to 30% too narrow, by our tests."], "structure": {"cell": {"a": 5.874, "b": 6.313, "c": 9.114}, "sites": [["P", "4c", 0.25, 0, 0.0492], ["S", "8e", 0.0529, 0.2242, 0.9507], ["F", "4c", 0.25, 0, 0.2233]], "relaxed_in": "r²SCAN+rVV10", "before_relaxation": {"source": "a calculated one from the Alexandria database", "space_group": "P2_1/c", "cell": {"a": 5.889, "b": 6.794, "c": 11.401, "beta": 117.42}, "sites": [["P", "4e", 0.2107, 0.006, 0.4558], ["S", "4e", 0.0821, 0.7141, 0.0333], ["S", "4e", 0.4998, 0.2021, 0.5584], ["F", "4e", 0.0695, 0.0274, 0.2972]]}}, "values": {"formation_energy_eV_per_atom": -0.898, "energy_above_hull_meV_per_atom": 112, "cohesive_energy_eV_per_atom": 3.54, "band_gap_eV": 2.11, "gap_is_direct": false, "least_direct_gap_eV": 2.32, "density_g_per_cm3": 2.24, "volume_Å3_per_atom": 21.12, "magnetic_order": "none", "dimensions_of_bonding": 1, "is_polar": false, "nearest_neighbours_Å": {"P–F": 1.59, "P–S": 2.04}, "neighbours": {"P": "1 F at 1.59 Å and 4 S (2 at 2.04 and 2 at 2.27 Å)", "S": "2 P at 2.04 and 2.27 Å (91° apart)", "F": "1 P at 1.59 Å"}, "lowest_mixture_of_other_formulas": [{"formula": "P4S10", "space_group": "P-1", "share_of_atoms": 0.583, "formation_energy_eV_per_atom": -0.209, "structure_is_from": "the Materials Project"}, {"formula": "PSF3", "space_group": "P2_1/c", "share_of_atoms": 0.417, "formation_energy_eV_per_atom": -2.13, "structure_is_by_analogy": true}], "energy_above_that_mixture_meV_per_atom": 112}, "notes_on_the_results": {"notes": ["The crystal's relaxation began in space group P2_1/c with 16 atoms in the primitive cell, and ended within 0.03 Å of the higher symmetry of space group Pnna.", "Through its 4 S and 1 F, P shares edges with 2 P.", "The strongest bonds, judged by their lengths, form chains, and the shortest contact between those is F–F at 3.19 Å.", "The formation energy is relative to black P (measured enthalpies usually start from red P or else from white P, which lies higher), orthorhombic S₈ and F₂ molecules.", "No moments survive from a start with parallel spins.", "The band gap is indirect, from a point near k = (0.2, 0, 0) to Γ. At their nearest, the two edges' k-points lie 0.21 Å⁻¹ apart. The least direct gap lies at a point near k = (0.13, 0, 0). Here k is in the reciprocal axes of the conventional cell."]}, "run_times": {"relaxation_and_ground_state": ["The learned potential PET-MAD, first guess at the structure, which DFT may not use (16 atoms): 9 s on 4 vCPUs (AMD EPYC).", "r²SCAN+rVV10 single point (16 atoms, 30 k-points, spin-polarised): 9 s on 16 vCPUs (AMD EPYC).", "r²SCAN+rVV10 relaxation, 3 runs (16 atoms): from 10 s (120 k-points, 2 steps) to 13 s (30 k-points, 9 steps) on 16 vCPUs (AMD EPYC), summing to 34 s.", "r²SCAN+rVV10 single point with band energies, 3 runs (16 atoms, 36 k-points): from 6 s (bands at 24 k-points) to 11 s (bands at 85 k-points) on 16 vCPUs (AMD EPYC), summing to 27 s.", "Together these used 19 vCPU-minutes."]}}